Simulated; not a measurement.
{"formula": "Tl2CaPbI6", "space_group": "R3", "property": "Bader charges", "method": {"name": "r²SCAN+rVV10, with Bader's analysis of the density", "program": "our DFT code", "known_error": "In our tests on over 100 crystals, our DFT code's and VASP's mean charges of an element differed by 0.01 e in the median, and by about 0.3 e at most, in perchlorates, where our DFT code's match a calculation with all the electrons."}, "notes": ["A Bader charge is not an oxidation state: in a salt it's usually smaller, and in an alloy it also counts how the atoms share the space.", "Our own script averages the atoms' charges, and gives any maximum of the density on a bond between two like atoms of a non-metal or metalloid to those atoms.", "The values leave out spin–orbit coupling.", "The remaining notes are on the crystal's structure and ground state.", "Without spin–orbit coupling, the gap in r²SCAN+rVV10 of a halide of Tl or Pb is typically about 10% too narrow.", "With spin–orbit coupling a gap in r²SCAN+rVV10 is usually too narrow, so it needn't be nearer the real one than the gap without."], "structure": {"cell": {"a": 8.464, "c": 21.197}, "sites": [["Tl", "3a", 0, 0, 0], ["Tl", "3a", 0, 0, 0.4968], ["Ca", "3a", 0, 0, 0.7047], ["Pb", "3a", 0, 0, 0.2057], ["I", "9b", 0.0597, 0.3379, 0.7808], ["I", "9b", 0.0639, 0.7126, 0.2823]], "relaxed_in": "r²SCAN+rVV10", "starting_structure": "a calculated one from the Alexandria database"}, "values": {"mean_charges_e": {"Tl": 0.63, "Ca": 1.52, "Pb": 1.05, "I": -0.64}, "mean_basin_volumes_Å3": {"Tl": 35.1, "Ca": 14.7, "Pb": 26.6, "I": 53.0}}, "ground_state": {"method": "r²SCAN+rVV10", "program": "our DFT code", "energy_above_hull_meV_per_atom": 54, "magnetic_order": "none"}, "run_times": {"this_property": ["Our DFT code, r²SCAN+rVV10 single point with Bader charges (10 atoms, 98 k-points): 53 s on 4 vCPUs (Intel Xeon)."]}}